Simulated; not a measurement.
{"formula": "Sr2Ni3GaGe4", "space_group": "P-4m2", "property": "orbital make-up of the electronic states", "method": {"name": "r²SCAN, with Löwdin's projections of the states", "program": "our DFT code", "known_error": "In our tests on 61 crystals, our DFT code and VASP agreed within 0.05 eV on a centre and 1 point on a share nine times in ten, but another choice of orbitals often changes a share by 10 to 60% of itself, and typically moves a centre by 0.1 eV, or by 0.3 for an early metal's d and 0.7 for a metal's p."}, "notes": ["Our DFT code projects the states on free atoms' orbitals, made orthogonal by Löwdin's method, and our own script averages over energy, so counts and shares are approximate.", "A shell's centre is the mean energy of the middle 80% of its filled states, over all its element's atoms, and its marks are the means around their 10% and 90% points. Its count includes its share of the bonds, so a formally empty shell has one too.", "Energies are from the Fermi level, and states are counted down to −12 eV, or −17 for Ga 4s, Ga 4p, Ge 4s and Ge 4p. A shell may have gaps between its marks, so its centre is a mean and needn't be a level. Weight in a distant band can pull a mark far out, and the centre too.", "Densities of states are of both spins, and are converged to about 5%, except beside narrow peaks and in dips. Those at the Fermi level are averaged over about 0.1 eV, so beside a steep edge they take in its tail.", "The rest of the states lies in shells that aren't named, such as most elements' outer s, or in no orbital, as between the atoms. Most metals' empty p shells aren't projected on, so their neighbours' counts and shares take in part of that weight.", "The empty d shell of Sr is projected on for the shares, and not for the counts.", "The d shell of Sr is wide enough to take in part of the neighbours' states, so its weight at the Fermi level can be too high."], "structure": {"cell": {"a": 4.192, "c": 10.161}, "sites": [["Sr", "2g", 0, 0.5, 0.2557], ["Ni", "1a", 0, 0, 0], ["Ni", "2g", 0, 0.5, 0.6168], ["Ga", "1b", 0.5, 0.5, 0], ["Ge", "1c", 0.5, 0.5, 0.5], ["Ge", "1d", 0, 0, 0.5], ["Ge", "2g", 0, 0.5, 0.8574]], "relaxed_in": "r²SCAN", "starting_structure": "a calculated one from the Alexandria database"}, "values": {"filled_shells": {"Ni 3d": {"electrons_per_atom": 8.9, "centre_eV": -1.83, "lower_mark_eV": -3.1, "upper_mark_eV": -0.8}, "Ga 4s": {"electrons_per_atom": 1.1, "centre_eV": -7.34, "lower_mark_eV": -10.6, "upper_mark_eV": -3.1}, "Ga 4p": {"electrons_per_atom": 2.3, "centre_eV": -4.26, "lower_mark_eV": -9.2, "upper_mark_eV": -1.0}, "Ge 4s": {"electrons_per_atom": 1.5, "centre_eV": -8.71, "lower_mark_eV": -10.8, "upper_mark_eV": -3.8}, "Ge 4p": {"electrons_per_atom": 3.2, "centre_eV": -3.06, "lower_mark_eV": -6.4, "upper_mark_eV": -0.6}}, "states_at_the_fermi_level_per_eV_per_atom": 0.42, "mean_states_per_eV_per_atom_in_ranges_from_the_fermi_level": {"−1.5 to 0 eV": 0.87, "−0.3 to 0 eV": 0.47, "0 to 0.3 eV": 0.4, "0 to 1.5 eV": 0.33}, "shares_at_the_fermi_level_percent": {"Ni 3d": 38, "Ge 4p": 33, "Sr 4d": 14, "Ge 4s": 4, "Ga 4p": 3, "Ga 4s": 1, "the rest": 7}, "states_at_the_fermi_level_per_eV_per_atom_of_its_element": {"Sr 4d": 0.3, "Ni 3d": 0.53, "Ga 4s": 0.039, "Ga 4p": 0.14, "Ge 4s": 0.042, "Ge 4p": 0.35}}, "ground_state": {"method": "r²SCAN", "program": "our DFT code", "energy_above_hull_meV_per_atom": 47, "magnetic_order": "none"}, "notes_on_the_results": {"notes": ["Within 1.5 eV of the Fermi level the density of states, per eV and atom and averaged over about 0.1 eV, is highest (1.32) at the lower end of that range. Within 1.5 eV of the Fermi level it is lowest (0.19) at +1.45 eV."]}, "run_times": {"this_property": ["Our DFT code, r²SCAN single point with density of states, 2 runs (10 atoms, 324 k-points, 1,792-point k-mesh for the density of states): 35 to 40 s each on 16 vCPUs (AMD EPYC).", "Of these, the runs added for the analysis of the shells (methods run: r²SCAN) used 9.3 vCPU-minutes.", "Of these, the runs added for the analysis of the Fermi level (methods run: r²SCAN) used 11 vCPU-minutes.", "A calculation may also rest on runs that weren't added for it."]}}